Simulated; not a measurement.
{"formula": "Ba2Cu", "space_group": "C2/m", "property": "Bader charges", "method": {"name": "r²SCAN+rVV10, with Bader's analysis of the density", "program": "our DFT code", "known_error": "In our tests on over 100 crystals, our DFT code's and VASP's mean charges of an element differed by 0.01 e in the median, and by about 0.3 e at most, in perchlorates, where our DFT code's match a calculation with all the electrons."}, "notes": ["Sites are numbered by element in the order of the structure's list, and are given only where an element's atoms differ by 0.05 e or more.", "A Bader charge is not an oxidation state: in a salt it's usually smaller, and in an alloy it also counts how the atoms share the space.", "Our own script averages the atoms' charges, and gives any maximum of the density on a bond between two like atoms of a non-metal or metalloid to those atoms.", "The remaining notes are on the crystal's structure and ground state.", "r²SCAN+rVV10 can give a metal moments that are too large, or that the real one lacks, and can choose the wrong order."], "caution": "Some of these results are doubtful; see the notes after them.", "structure": {"cell": {"a": 16.4, "b": 4.487, "c": 7.256, "beta": 101.68}, "sites": [["Ba", "4i", 0.0878, 0, 0.2724], ["Ba", "4i", 0.3402, 0, 0.2086], ["Cu", "4i", 0.26, 0, 0.575]], "relaxed_in": "r²SCAN+rVV10", "starting_structure": "a calculated one from the Alexandria database"}, "values": {"mean_charges_e": null}, "ground_state": {"method": "r²SCAN+rVV10", "program": "our DFT code", "energy_above_hull_meV_per_atom": 21, "magnetic_order": "ferromagnetic"}, "notes_on_the_results": {"notes": ["A run for this analysis departs from the ground state's: a moment differs by 0.23 μB. So one of the two isn't converged, or they are in different states. For that reason its figures, which follow, don't count as the crystal's values.", "Bader charges, in e, as each element's mean: Ba +0.53 and Cu −1.02.", "The density has maxima away from the nuclei, whose 0.04 electrons per formula unit belong to no atom.", "Where an element's atoms differ, their charges by site are: Ba1 +0.49 and Ba2 +0.58.", "The atoms' regions have mean volumes, in Å³, of: Ba 49.3 and Cu 30.8."]}, "run_times": {"this_property": ["Our DFT code, r²SCAN+rVV10 single point with Bader charges (6 atoms, 360 k-points, spin-polarised): 2.2 min on 16 vCPUs (AMD EPYC)."]}}